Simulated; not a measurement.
{"film": "amorphous In–Al–Zn oxide (In:Al:Zn = 3:1:2)", "defect": "a proton", "series": "Protons in whole cells of amorphous oxides, from film to film", "method": "Plane-wave PAW DFT in our DFT code, at the one k-point (¼, ¼, ¼) and at the film's own fixed lattice. r²SCAN found the structures, with the middle of a smooth cutoff at 330 eV in the searches and then at 540 eV. HSE06, DD-PBE0 and HISS are single points at those structures, at 510 eV. DD-PBE0 has 1/ε∞ = 0.274 of exact exchange, by the film's calculated ε∞, and HISS is a double range-separated hybrid. An even number of electrons was relaxed without spin, and then tested for a lower magnetic state in r²SCAN, but not in the hybrids. \"HSE06, relaxed\" has each structure converged again in HSE06. The search alone was at the k-point (½, ½, ½). A site is named by the metals about its O in the perfect film. The proton was relaxed from three starts on every O, and from more on the lower ones, with no anneal of the film. The hydride was relaxed in holes throughout the cell, and again about the lowest. A minimum or a hop wasn't kept if its atoms that move over 0.5 Å are 20 or more, and form a chain across the cell, and so join their own images. A glass can relax for good when it's disturbed. So at low or limiting minima the defect was undone and the film relaxed, and any gain of over 0.05 eV was added back there, and at each minimum that is nearer to that film than to the first. That test can miss a gain, so a low site may still owe some of its depth to one. It can also find a gain that a form hadn't taken, which puts that form too high. At −1, H was also searched throughout the cell as a hydroxyl beside two electrons that metals trap, mostly by drawing two metals together as the O between them made way, or by making room for a lone pair on any Sn, Sb or Ge. That search was at (¼, ¼, ¼), and passed over any form whose undoing left the glass itself lower. Each such form has its own correction for images. It had no hops, so how fast it arises is unknown. The table's energies are r²SCAN single points at 540 eV on the search's structures. An O's lowest minimum may also be one that the search for hops came upon, and the low sites were searched hardest. The cell's lowest were relaxed again at 540 eV. A formation energy has the Fermi level at the same method's conduction edge, with the atoms at rest, counts O from ½O₂ and H from ½H₂, and has Kumagai and Oba's correction for a charge's images, as the mean over the cell's converged structures at that charge. The level is the Fermi level at which the lowest forms that were found at the two charges tie, wherever they lie in the cell. It's counted from that edge, so one in the gap is negative. Lengths, charges and harmonic wavenumbers are r²SCAN's. A metal counts as bonded to O and to H within 2.65 and 2.45 Å for In, 2.35 and 2.2 Å for Al and 2.5 and 2.25 Å for Zn. A bond to O is broken or made if it passes that by 0.15 Å on both sides.", "film's_making": "The film is modelled by 6 cubic and periodic cells of 154 atoms, with no surface and no hydrogen of their own. They're fully oxidised (In at +3, Al at +3, Zn at +2), so no cation dopes them, and they have no carriers. A learned potential cooled each from a melt, at 30 K/ps from 1,900 to 700 K, at no pressure. Its cations began mixed at random, and cells so small can't show whether they would separate. r²SCAN relaxed the cells to zero pressure, though a cube keeps a shear stress, mostly of 1 to 2 GPa, and aged them: it put a vacancy (neutral, and +2) or a proton at each O, or a hydride beside each metal atom, relaxed, undid that and relaxed again, and kept forms that were over 0.04 eV lower with no O–O or metal–metal bond. A wider search can still find lower ones. A sputtered or ALD film isn't made so, and its structure may differ.", "known_errors": "The following tests are of the same methods in amorphous In–Ga–Zn oxides, and not in this film. In six cells of different compositions, r²SCAN's search for the proton went on with more starts at every O and about 70% more hops, which lowered the lowest site in one, by 0.06 eV. An anneal by a learned potential, of 32 ps at up to 900 K, then led to a deeper site in two, by 0.12 and 0.18 eV (9 and 15% of the long-range barrier), or in all six, by up to 0.5, if changes that span the cell count. None of those cells was of lowered density. Some of a site's depth in a hybrid may be a gain of the film's that r²SCAN lacks. The remaining tests were of defects at single sites in such films. Forms in five compositions were relaxed again in cells eight times as large, in r²SCAN at the lower cutoff and with no new search. Some bare vacancies then gave their electrons to the band, and fell by 0.4 to 1.5 eV (30% of r²SCAN's gap or more), so the small cell can hold forms that a film wouldn't. They were all three neutral ones whose filled level lay within 0.3 eV of the conduction edge, three of 13 from there to 0.7, and seven of nine at +1 within 0.6, but none of 13 deeper forms. With electrons kept at the defect, 39 levels moved by 0.05 eV (root mean square; 4% of that gap), and 81 formation energies by 0.06, but 20 others, in which more than five atoms move over 0.5 Å, by 0.18 (15%). At the same structures, 16 r²SCAN levels differed in VASP by 0.04 eV, and 40 formation energies by 0.07 (root mean squares; 3 and 5% of the gap). From each method's conduction edge, 29 levels lay on average 0.57 eV higher in r²SCAN than in the RPA with G₀W₀'s edge, and 0.40 higher in HSE06 (19 and 14% of G₀W₀'s gap). DD-PBE0's and HISS's differed from the RPA's by 2 and 5% of it (root mean squares), though their gaps are 17% wider. Those tests were made before the hydroxyl was searched at −1. With about twice the starts its energy stayed within 0.05 eV at 17 of 24 sites, fell at six, by up to 0.3 eV (about 25% of r²SCAN's gap), and rose at one, by 0.4. A site then also starts from the whole cell's other minima, which lowered about one in eight, by a median of 0.3 eV and up to 1.2. Others may be missed by as much. In cells eight times as large, 20 forms with two electrons trapped beside one H were relaxed again too. Five of the nine whose filled level lay over r²SCAN's conduction edge or within 0.3 eV of it gave them to the band, but none of 11 deeper ones. With their electrons kept, their levels moved by 0.05 eV (root mean square; 3% of r²SCAN's gap). With the hydroxyl, 13 r²SCAN levels differed in VASP by 0.02 eV (2% of the gap), and 11 lay on average 0.57 eV over the RPA's, HSE06's 0.36 over, DD-PBE0's 0.04 under and HISS's 0.06 over (19, 12, 1 and 2% of G₀W₀'s gap). The correction for images puts its whole charge at the H, which by a model of two point charges lowers its level by about 0.02 eV.", "lab_check": "Nothing that this method gives for defects in this film has been checked against measurements. Against six measured amorphous oxides with Sn or Mg, HSE06's gaps were on average 31% too narrow, and HISS's and DD-PBE0's 12 and 15% off (root mean squares). What follows is of the same method in oxides of In, Ga and Zn alone. We found no measured thermodynamic level or formation energy of this defect in an amorphous film, so those and their trends with composition are unchecked. r²SCAN and HSE06 make H a shallow donor in crystalline ZnO, In₂O₃ and β-Ga₂O₃, as H or muonium is observed to be, while DD-PBE0 and HISS put its (+1/−1) level 0.3 eV under β-Ga₂O₃'s conduction edge. In dense amorphous InGaZnO₄ each method makes the lowest H⁺ stabler than the lowest H⁻ up to the conduction edge, in all eight cells, and in HSE06 no neutral atom was stable at any of 58 sites, as measured carriers and muons imply. A hydroxyl beside two trapped electrons, which was searched after that check, is stabler than the cell's lowest H⁺ at the edge in one of them in DD-PBE0 and HISS, and in none in r²SCAN or HSE06. With no bar set, H⁻'s filled level there (at the 50 or so sites where it stood out from the valence band) was on average 27% shallower in HSE06 than a measured state that grows with H but may be OH's, and 3 to 6% deeper in HISS and DD-PBE0. Five of hydrogen's harmonic wavenumbers in crystalline ZnO and In₂O₃ were 5.3% from measured ones in r²SCAN (root mean square, with the stretches' anharmonicity taken out), which just misses our bar of 5%. HSE06's gap of amorphous InGaZnO₄ is 21% under measured ones, and DD-PBE0's and HISS's are 8 to 9% over.", "cell": {"name": "cell 1", "atoms": "In33 Al11 Zn22 O88", "side_Å": 12.48, "film's_density_g/cm³": 5.88, "defects_per_cm³": "5e+20"}, "table_in_r²SCAN": {"columns": "the O and its metals; and at its lowest minimum, H's distances to that O and to the next in Å, the furthest move of an atom of the film in Å, and the energy. Energies are in eV, over the table's lowest.", "rows": ["66 In3Zn 0.978 2.04 1.2 0.44", "67 In3Zn 0.995 1.71 0.9 0.49", "68 In2AlZn 1.003 1.70 0.7 0.95", "69 In2Zn2 0.992 1.71 0.5 0.75", "70 In3Zn 0.970 2.42 0.6 0.93", "71 In3Zn 0.979 2.12 0.7 1.14", "72 AlZn2 1.018 1.50 0.5 0.60", "73 In2AlZn 1.006 1.65 0.9 0.92", "74 In4 1.018 1.56 1.1 0.66", "75 In2Zn 0.975 1.92 0.6 0.64", "76 In3Al 0.986 1.68 0.5 0.95", "77 In2Zn2 0.973 2.25 1.2 1.21", "78 Al2Zn 1.038 1.53 0.7 1.66", "79 In3Zn 0.980 2.00 0.7 0.99", "80 In3Al 0.992 1.76 0.8 1.52", "81 In2Zn 0.995 1.78 0.5 0.26", "82 In3 0.971 2.52 0.5 0.59", "84 InAlZn 0.968 2.61 0.2 0.88", "85 InAlZn2 0.983 1.98 0.9 1.04", "86 In4 1.013 1.56 0.7 0.23", "87 In3Zn 1.021 1.64 0.3 1.67", "88 InAlZn 0.987 1.74 0.5 0.44", "89 In2AlZn 0.994 1.63 0.5 0.82", "90 In2Zn2 0.986 1.78 0.8 0.70", "91 In3 0.972 2.40 0.3 0.99", "92 In3Zn 0.970 2.57 0.7 0.59", "93 Zn4 0.971 2.14 1.6 0.88", "94 In2Al 1.019 1.63 0.4 1.20", "95 In3Al 0.966 2.27 1.5 0.65", "96 In3Zn 0.977 2.28 1.1 0.95", "97 In2Zn2 0.967 2.52 0.9 1.31", "98 In2Zn2 0.983 1.72 0.8 0.48", "99 In3Al 1.028 1.50 0.8 1.07", "100 In2Zn2 0.981 2.01 0.7 1.08", "101 In2Al 0.977 2.02 1.0 0.92", "102 InZn3 0.987 1.95 1.0 1.01", "103 InZn3 0.999 1.61 0.5 0.56", "104 In2Zn2 0.984 1.83 1.3 0.64", "105 In2Al 1.013 1.58 0.4 1.07", "106 In3 1.006 1.64 0.5 0.21", "107 In2Zn2 0.968 2.77 0.7 0.38", "108 In2AlZn 0.980 1.97 1.5 0.87", "109 In2AlZn 0.989 1.90 0.8 0.97", "110 In2Zn2 0.971 2.12 1.0 0.87", "111 InAlZn 0.969 2.52 0.7 0.94", "112 In2AlZn 1.058 1.40 0.4 1.18", "113 In3Zn 0.970 2.52 1.2 1.16", "114 In2AlZn 0.980 1.79 0.7 1.15", "115 InAlZn2 0.989 1.79 1.4 1.19", "116 In2Zn2 0.999 1.62 0.4 0.63", "117 In3Zn 0.974 2.10 1.2 0.85", "118 In2Zn2 0.997 1.62 1.6 0.90", "119 In3 0.975 2.08 0.3 0.67", "120 Al2Zn 0.983 1.82 0.5 0.58", "121 InAl2 1.007 1.61 0.6 1.87", "123 In2Al 0.984 1.94 0.8 1.03", "124 In3Zn 0.971 2.31 0.8 0.62", "125 In3Al 1.045 1.45 0.8 1.10", "126 In2Zn 0.971 2.15 0.3 0.93", "127 In2Zn2 1.014 1.63 1.1 1.17", "128 In2AlZn 0.968 2.43 0.7 0.87", "129 InAlZn2 1.058 1.48 0.3 1.02", "130 InZn3 0.979 2.04 0.8 0.37", "131 In3Zn 1.013 1.54 0.4 0.73", "132 In3 0.969 2.06 0.2 0.37", "133 In4Zn 0.999 1.69 0.4 1.06", "134 In2Zn 0.982 1.84 0.7 0.03", "135 In3Zn 0.990 1.74 0.6 0.85", "136 In3 0.992 1.80 0.3 0.64", "137 In2Al 0.970 2.34 0.3 0.86", "138 In2AlZn 0.970 2.29 0.9 0.79", "139 In3Zn 0.969 2.67 0.9 0.95", "140 In2AlZn 0.981 1.74 0.8 1.00", "141 AlZn2 0.972 2.53 0.2 0.75", "142 In2AlZn 0.987 1.83 0.4 0.84", "143 In2Al 1.050 1.47 0.3 0.20", "144 InAlZn 1.011 1.63 0.8 0.89", "145 InAlZn2 0.972 1.94 1.4 0.50", "146 In3Zn 1.024 1.61 0.7 0.90", "147 In2Zn 0.989 1.78 0.2 0.00", "148 In2Zn 0.971 2.40 0.5 0.15", "149 In2Zn 0.976 1.93 0.4 0.66", "150 In2Zn 1.020 1.56 0.3 0.10", "151 InAlZn 0.970 2.66 0.2 1.09", "153 In2Al 1.002 1.57 0.5 1.42"], "mean_eV": 0.83, "standard_deviation_eV": 0.36, "mean_by_metals_eV": {"In2Zn": "0.35 at 8 sites", "In3": "0.58 at 6 sites", "InZn3": "0.65 at 3 sites", "In2Zn2": "0.84 at 12 sites", "InAlZn": "0.85 at 5 sites", "In3Zn": "0.88 at 15 sites", "InAlZn2": "0.94 at 4 sites", "In2AlZn": "0.94 at 11 sites", "In2Al": "0.96 at 7 sites", "In3Al": "1.06 at 5 sites"}}, "O_on_which_no_minimum_was_kept": {"InAl2": 1, "In2AlZn": 1, "Al2Zn": 1}, "cell's_gap_eV": {"r²SCAN": 1.4, "HSE06": 2.49, "DD-PBE0": 3.41, "HISS": 3.39, "HSE06, relaxed": 2.54}, "lowest_at_charge_+1": [{"site": "O 147 (In2Zn)", "its_metals_in_the_perfect_film_(and_how_many_O_each_has)": "Zn at 1.89 Å (4 O), In at 2.07 Å (5 O), In at 2.08 Å (6 O)", "hydrogen_is": "a hydroxyl", "hydrogen": [{"nearest_O_Å": 0.989, "next_O_Å": 1.78, "between_those_O_Å": 2.76, "nearest_O's_metals": "Zn at 2.01 Å (4 O), In at 2.24 Å (6 O), In at 2.26 Å (5 O)", "Bader_charge_e": 0.62}], "H's_wavenumbers_cm⁻¹": [3271, 1054, 1033], "film's_change": {"furthest_move": "In by 0.19 Å"}, "atoms_within_3.5_Å_xyz": "H 0.00 0.00 0.00; O 0.18 0.57 0.78; O -0.58 -0.83 -1.47; Zn -0.01 2.50 0.23; In 2.28 0.02 1.32; O -2.46 -0.65 0.69; Al -2.33 -0.64 -1.08; O 1.56 -1.98 0.96; In -1.25 0.01 2.43; Zn 0.33 -2.67 -1.27; Al -0.13 -0.28 -3.12; O 3.11 0.47 -0.62; O -1.03 -2.20 2.27", "formation_energy_eV": {"r²SCAN": -1.16, "HSE06": -0.98, "DD-PBE0": -0.6, "HISS": -0.62, "HSE06, relaxed": -0.96}}, {"site": "O 134 (In2Zn)", "its_metals_in_the_perfect_film_(and_how_many_O_each_has)": "Zn at 1.89 Å (4 O), In at 2.09 Å (5 O), In at 2.33 Å (6 O)", "hydrogen_is": "a hydroxyl", "hydrogen": [{"nearest_O_Å": 0.982, "next_O_Å": 1.84, "between_those_O_Å": 2.81, "nearest_O's_metals": "Zn at 1.94 Å (4 O), In at 2.20 Å (6 O)", "Bader_charge_e": 0.59}], "H's_wavenumbers_cm⁻¹": [3364, 1175, 672], "film's_change": {"furthest_move": "O by 0.71 Å", "move_over_0.5_Å": "2 O and 1 In", "bonds_broken": "1 In–O", "bonds_made": "1 In–O"}, "atoms_within_3.5_Å_xyz": "H 0.00 0.00 0.00; O -0.93 -0.27 -0.19; O 1.58 0.82 0.44; In -1.76 1.06 1.35; Zn -1.23 -2.01 -0.98; In 2.37 -0.62 -0.85; O -0.17 0.52 2.68; Zn 0.87 2.67 0.37; O -1.11 2.70 0.09; O 2.21 -1.91 0.87; In 2.03 0.05 2.34; Al 0.84 -2.95 1.29; O -0.37 -2.34 2.41; O -0.11 -3.41 -0.11", "formation_energy_eV": {"r²SCAN": -1.13, "HSE06": -1.07, "DD-PBE0": -0.7, "HISS": -0.82, "HSE06, relaxed": -1.03}}], "lowest_H⁻_at_charge_−1,_from_159_starts": [{"hydrogen_is": "H on metal", "hydrogen": [{"nearest_O_Å": 2.669, "its_metals": "In at 1.83 Å (5 O), Zn at 1.92 Å (4 O)", "Bader_charge_e": -0.44}], "H's_wavenumbers_cm⁻¹": [1402, 730, 687], "film's_change": {"furthest_move": "O by 1.26 Å", "move_over_0.5_Å": "2 O, 1 In and 1 Zn", "bonds_broken": "1 In–O and 1 Zn–O", "bonds_made": "2 In–O and 1 Zn–O"}, "atoms_within_3.5_Å_xyz": "H 0.00 0.00 0.00; In 1.62 0.07 0.85; Zn -1.45 -1.14 0.54; O -1.81 -0.03 1.96; O -1.09 -2.26 -0.99; O 2.11 -1.73 -0.40; O 2.29 1.76 -0.53; O 1.37 1.64 2.26; Zn -0.56 -1.50 -2.68; O -0.50 -2.77 1.62; In 1.90 1.10 -2.53; O 1.72 -1.22 2.63; In 0.71 -3.32 -0.08; O 0.03 2.05 -2.74", "formation_energy_eV": {"r²SCAN": 0.95, "HSE06": 0.7, "DD-PBE0": 0.26, "HISS": 0.11, "HSE06, relaxed": 0.67}}, {"hydrogen_is": "H on metal", "hydrogen": [{"nearest_O_Å": 2.682, "its_metals": "Zn at 1.76 Å (3 O), In at 2.03 Å (5 O)", "Bader_charge_e": -0.47}], "H's_wavenumbers_cm⁻¹": [1169, 829, 646], "film's_change": {"furthest_move": "O by 1.11 Å", "move_over_0.5_Å": "2 O and 2 Zn", "bonds_broken": "1 In–O and 2 Zn–O", "bonds_made": "1 In–O and 1 Zn–O"}, "atoms_within_3.5_Å_xyz": "H 0.00 0.00 0.00; Zn -0.49 -0.88 -1.45; In 1.53 -0.03 1.34; Zn -1.79 -1.50 1.15; O 1.97 -1.82 0.16; O -1.18 -2.41 -0.44; O 2.20 1.68 0.02; In 1.87 1.07 -2.01; O -0.05 1.96 -2.23; O 1.01 -0.87 -2.70; O -1.73 -0.20 2.46; O -2.06 -0.41 -2.49; O 1.18 1.49 2.75", "formation_energy_eV": {"r²SCAN": 1.1, "HSE06": 0.89, "DD-PBE0": 0.47, "HISS": 0.38, "HSE06, relaxed": 0.85}}], "level_(+1/−1)_with_H⁻_alone_at_−1,_from_the_conduction_edge_eV": {"r²SCAN": 1.05, "HSE06": 0.88, "DD-PBE0": 0.48, "HISS": 0.46, "HSE06, relaxed": 0.85}, "methods_agree_on_its_sign": true, "lowest_hydroxyls_beside_two_trapped_electrons_at_charge_−1,_from_299_starts": [{"hydrogen_is": "a hydroxyl", "hydrogen": [{"nearest_O_Å": 0.967, "next_O_Å": 2.39, "between_those_O_Å": 2.97, "nearest_O's_metals": "Zn at 2.11 Å (4 O), In at 2.25 Å (6 O), Zn at 2.27 Å (4 O)", "Bader_charge_e": 0.57}], "trapped_electrons": {"of_the_highest_filled_level": "In with 4 O has 25% (and gains 0.79 e), Zn with 4 O has 14% (and gains 0.24 e)", "closest_of_those_metals": "In–Zn at 2.79 Å, against 3.32 in the perfect film"}, "H's_wavenumbers_cm⁻¹": [3724, 809, 606], "film's_change": {"furthest_move": "O by 1.84 Å", "move_over_0.5_Å": "2 O and 1 Zn", "bonds_broken": "1 In–O and 1 Zn–O", "bonds_made": "1 Zn–O"}, "atoms_within_3.5_Å_xyz": "H 0.00 0.00 0.00; O 0.27 -0.92 0.13; O 0.43 1.01 -2.13; Zn -0.02 -2.08 -1.61; In 2.13 -1.01 1.38; O 2.72 0.73 0.07; Zn -1.18 -2.20 1.31; In 2.35 0.08 -1.95; O 1.61 0.46 2.77; O -3.30 0.30 -0.05; Zn -1.18 0.44 -3.06; Zn -2.57 1.82 1.10; O -1.58 -1.43 -2.57; O -1.13 2.08 2.39; In -1.36 -0.05 3.08; O -0.77 -3.35 -0.38", "formation_energy_eV": {"r²SCAN": 0.3, "HSE06": 0.0, "DD-PBE0": -0.4, "HISS": -0.35, "HSE06, relaxed": -0.04}, "notes": ["The film doesn't go back once this form is undone, but in r²SCAN stays 0.40 eV over where it began, which could hide a gain of its own."]}, {"hydrogen_is": "a hydroxyl", "hydrogen": [{"nearest_O_Å": 0.969, "next_O_Å": 2.43, "between_those_O_Å": 2.96, "nearest_O's_metals": "In at 2.12 Å (5 O), In at 2.44 Å (5 O)", "Bader_charge_e": 0.55}], "trapped_electrons": {"of_the_highest_filled_level": "In with 5 O has 21% (and gains 0.59 e), In with 5 O has 14% (and gains 0.40 e)", "closest_of_those_metals": "In–In at 2.85 Å, against 3.19 in the perfect film"}, "H's_wavenumbers_cm⁻¹": [3685, 779, 539], "film's_change": {"furthest_move": "O by 1.27 Å", "move_over_0.5_Å": "2 O and 1 Zn", "bonds_broken": "2 In–O and 1 Zn–O", "bonds_made": "1 Al–O and 1 Zn–O"}, "atoms_within_3.5_Å_xyz": "H 0.00 0.00 0.00; O 0.97 -0.05 0.07; O -1.13 0.24 2.14; O -2.08 -1.25 -0.29; Al -1.62 -0.68 -1.90; In 0.89 -0.24 2.50; In 2.06 1.26 -1.19; O -0.07 -1.53 -2.27; Zn -1.48 2.02 1.54; O 0.10 2.91 0.63; O -1.81 1.03 -2.21; Zn -1.18 -3.03 -0.02; Zn -1.15 2.78 -1.27; In 2.02 -2.21 -1.49; O 0.64 2.43 -2.30; O 0.43 -2.40 2.44", "formation_energy_eV": {"r²SCAN": 0.64, "HSE06": 0.55, "DD-PBE0": 0.21, "HISS": 0.46, "HSE06, relaxed": 0.5}, "notes": ["Here, in r²SCAN, the highest filled level lies over the conduction edge or within 0.3 eV of it, so in a larger cell the band may take its electrons.", "The film doesn't go back once this form is undone, but in r²SCAN stays 0.15 eV over where it began, which could hide a gain of its own."]}], "that_level_with_the_lower_of_H⁻_and_a_hydroxyl_beside_two_trapped_electrons_eV": {"r²SCAN": 0.73, "HSE06": 0.53, "DD-PBE0": 0.15, "HISS": 0.24, "HSE06, relaxed": 0.5}, "methods_agree_on_that_one's_sign": true, "notes": ["The defect was undone at 45 minima of charge +1, and the film gained under 0.05 eV at each."], "run_times": ["rough r²SCAN relaxations of a search, in our DFT code, 151 runs (154 to 155 atoms): 99 to 2,974 s each on 4 vCPUs (AMD EPYC, AMD EPYC 9755, Intel Xeon).", "r²SCAN single points at the search's sites, with the search for lower states, in our DFT code, 4 runs (155 atoms): 47 to 90 s each on one H100.", "r²SCAN relaxation and single point, in our DFT code, 14 runs (154 to 155 atoms): 159 to 673 s each on 8 vCPUs (AMD EPYC, AMD EPYC 9755, Intel Xeon).", "single points in HSE06, DD-PBE0, HISS, with the search for lower states, in our DFT code, 25 runs (154 to 155 atoms): 35 to 71 s each on one H100.", "HSE06 relaxation and single point, in our DFT code, 12 runs (154 to 155 atoms): 21 to 37 s each on one H100.", "single points in r²SCAN, HSE06, DD-PBE0, HISS, with the search for lower states, in our DFT code (154 atoms): 97 s on one H100.", "single points in HSE06, with the search for lower states, in our DFT code (154 atoms): 32 s on one H100.", "the whole cell's rough r²SCAN force constants, by finite differences, in our DFT code, 20 runs (155 atoms): 105 to 178 s each on one H100.", "r²SCAN saddle search and single point, in our DFT code, 13 runs (155 atoms): 187 to 588 s each on 8 vCPUs (AMD EPYC, AMD EPYC 9755, Intel Xeon).", "HSE06 saddle search and single point, in our DFT code, 13 runs (155 atoms): 27 to 44 s each on one H100.", "the molecule H₂ in each method, in our DFT code (2 atoms): 158 s on 8 vCPUs (AMD EPYC).", "r²SCAN force constants by finite differences, in our DFT code, 11 runs (155 atoms): 195 to 812 s each on 8 vCPUs (AMD EPYC 9755, Intel Xeon)."]}